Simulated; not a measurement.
{"formula": "NaAgZrTe3", "space_group": "P2_1/m", "property": "band gap", "method": {"name": "HSE06, without phonons or spin–orbit coupling, but for the values that name the coupling", "program": "dft", "known_error": "In our tests on nine compounds of Cu with an early transition metal, HSE06 was usually too wide, by 0.3 eV on average, and in two such oxides of Ag it was within 0.25."}, "notes": ["HSE06's band edges were sought on its k-mesh, at points where the ground state's bands lie at or near their edges, and where its own levels pointed to a narrower gap. So a place that symmetry doesn't fix is usually taken from those bands, and is only rough.", "The change that spin–orbit coupling makes to the gap is from HSE06 made self-consistent with it.", "Coordinates of k are in the reciprocal axes of the conventional cell.", "The remaining notes are on the crystal's structure and ground state.", "The ground state's two gaps alone don't show whether spin–orbit coupling has inverted the bands."], "values": {"band_gap_eV": 0.51, "gap_type": "indirect", "valence_top_at": "Γ", "conduction_bottom_at": "zone-boundary point k = (0, 0, 0.5)", "least_direct_gap_eV": 0.6, "least_direct_gap_at": "near k = (0.01, 0, −0.13)", "band_gap_with_spin_orbit_eV": 0.36, "least_direct_gap_with_spin_orbit_eV": 0.46}, "structure": {"cell": {"a": 8.224, "b": 4.146, "c": 10.254, "beta": 106.16}, "sites": [["Na", "2e", 0.2415, 0.25, 0.288], ["Ag", "2e", 0.08, 0.25, 0.5945], ["Zr", "2e", 0.6917, 0.25, 0.1762], ["Te", "2e", 0.0764, 0.25, 0.8614], ["Te", "2e", 0.5735, 0.25, 0.868], ["Te", "2e", 0.7126, 0.25, 0.4582]], "relaxed_in": "r²SCAN+rVV10", "starting_structure": "a calculated one, made by putting other elements into a structure from the Materials Project or the Crystallography Open Database and relaxing it with the learned potential PET-OMat"}, "ground_state": {"method": "r²SCAN+rVV10", "program": "dft", "energy_above_hull_meV_per_atom": 0, "band_gap_eV": 0.21, "band_gap_with_spin_orbit_eV": 0.09, "magnetic_order": "none"}, "run_times": {"this_property": ["HSE06 single point with band energies, 10 runs (12 atoms): from 16 s (12 k-points, bands at 4 k-points) to 70 s (48 k-points, bands at 10 k-points) on 16 vCPUs (Intel Xeon), summing to 6.3 min.", "HSE06 single point, 3 runs (12 atoms): from 12 s (12 k-points) to 34 s (48 k-points) on 16 vCPUs (Intel Xeon), summing to 71 s.", "HSE06+SOC single point with band energies, 2 runs (12 atoms, 30 k-points): 4.3 min (bands at 1 k-point) and 7.2 min (bands at 7 k-points) on 16 vCPUs (Intel Xeon).", "Together these used 5.1 vCPU-hours."]}}